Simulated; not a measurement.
{"formula": "K3Lu(PO4)2", "space_group": "P2_1/m", "property": "electronic permittivity and Born charges", "method": {"name": "HSE06 perturbation theory, with the ions held, on the structure from r²SCAN", "program": "dft", "known_error": "In our tests of HSE06 on 19 crystals without moments, the electronic permittivity was typically 2% from the measured one, and at worst 35% too low."}, "notes": ["The indices and the reflectance, at normal incidence, hold well below the gap and above the vibrations, and the polarisability is by Clausius and Mossotti's relation. A single permittivity is a mean over directions, and the single index and the reflectance follow from the mean electronic permittivity. The principal indices are listed lowest first, and the birefringence is their spread.", "Tensors have x along a and y in the plane of a and b, and a Born tensor is that of the atom at its site's listed position, with a row for each direction of the field. An element's sites are numbered in the structure's order.", "The structure's stability wasn't tested in HSE06.", "The remaining notes are on the crystal's structure and ground state.", "The gap in r²SCAN is typically 20 to 30% too narrow, by our tests."], "values": {"electronic_permittivity": 2.55, "refractive_index": 1.6, "principal_refractive_indices": [1.574, 1.606, 1.611], "birefringence": 0.037, "reflectance_below_the_gap": 0.053, "electronic_polarisability_Å3_per_formula_unit": 16.4, "electronic_permittivity_tensor": [[2.48, 0, 0.01], [0, 2.58, 0], [0.01, 0, 2.6]], "born_charges_e": [{"site": "K1", "mean": 1.23, "tensor": [[1.31, 0, 0.09], [0, 1.14, 0], [0.02, 0, 1.25]]}, {"site": "K2", "mean": 1.19, "tensor": [[1.17, 0, 0], [0, 1.19, 0], [0.02, 0, 1.23]]}, {"site": "K3", "mean": 1.18, "tensor": [[1.24, 0, -0.05], [0, 1.18, 0], [-0.03, 0, 1.13]]}, {"site": "Lu", "mean": 3.88, "tensor": [[3.32, 0, -0.15], [0, 4.11, 0], [0.29, 0, 4.22]]}, {"site": "P1", "mean": 3.46, "tensor": [[3.16, 0, 0.25], [0, 3.65, 0], [-0.34, 0, 3.57]]}, {"site": "P2", "mean": 3.52, "tensor": [[3.31, 0, 0], [0, 3.65, 0], [-0.04, 0, 3.61]]}, {"site": "O1", "mean": -1.61, "tensor": [[-1.94, 0, -0.54], [0, -1.29, 0], [-0.39, 0, -1.61]]}, {"site": "O2", "mean": -1.8, "tensor": [[-1.9, 0, 0.76], [0, -1.17, 0], [0.9, 0, -2.32]]}, {"site": "O3", "mean": -1.89, "tensor": [[-1.48, 0, 0.6], [0, -1.31, 0], [0.72, 0, -2.87]]}, {"site": "O4", "mean": -1.64, "tensor": [[-2.35, 0, -0.04], [0, -1.28, 0], [0, 0, -1.3]]}, {"site": "O5", "mean": -1.88, "tensor": [[-1.37, 0.28, -0.14], [0.38, -2.45, 0.71], [-0.16, 0.71, -1.8]]}, {"site": "O6", "mean": -1.89, "tensor": [[-1.54, 0.58, -0.32], [0.73, -2.48, 0.69], [-0.41, 0.67, -1.64]]}]}, "structure": {"cell": {"a": 7.679, "b": 5.605, "c": 9.391, "beta": 92.07}, "sites": [["K", "2e", 0.0012, 0.25, 0.2048], ["K", "2e", 0.2801, 0.25, 0.9223], ["K", "2e", 0.8128, 0.25, 0.5775], ["Lu", "2e", 0.5246, 0.25, 0.2657], ["P", "2e", 0.2825, 0.25, 0.571], ["P", "2e", 0.7275, 0.25, 0.9021], ["O", "2e", 0.1232, 0.25, 0.4705], ["O", "2e", 0.4482, 0.25, 0.4835], ["O", "2e", 0.6645, 0.25, 0.0571], ["O", "2e", 0.9257, 0.25, 0.8994], ["O", "4f", 0.2828, 0.0262, 0.6693], ["O", "4f", 0.3454, 0.5241, 0.1749]], "relaxed_in": "r²SCAN", "starting_structure": "a calculated one from the Materials Project"}, "ground_state": {"method": "r²SCAN", "program": "dft", "energy_above_hull_meV_per_atom": 0, "magnetic_order": "none"}, "run_times": {"this_property": ["HSE06 single point (28 atoms, 8 k-points): 20 s on 16 vCPUs (AMD EPYC).", "HSE06 DFPT permittivity and Born charges with their ground state (28 atoms, 8 k-points, further k-points of its own for the field's response): 1.9 min on 16 vCPUs (Intel Xeon).", "Together these used 36 vCPU-minutes."]}}